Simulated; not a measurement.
{"formula": "HfSe2", "space_group": "P-3m1", "property": "barrier to an ion's migration", "of": {"ion": "Se", "charge": -2, "mechanism": "vacancy", "path": "the easiest that leads in all three directions"}, "method": {"name": "r²SCAN+rVV10 in a supercell, on paths from nudged elastic bands in the learned potential PET-MAD", "program": "The DFT code, with UPET 0.3.1 and ASE 3.30 for the paths", "known_error": "For doubly charged ions in crystals without moments we have compared only four barriers with measurements, which plain r²SCAN missed by 0.1 to 0.3 eV, three of them too low."}, "notes": ["The barrier is the least energy, above the lowest form of one isolated vacancy, at which the hops that were found join into one network in three directions. The energy to make the vacancy, its binding to other defects, and zero-point motion are left out.", "The potential's own values come from structures that the learned potential PET-MAD relaxed and DFT didn't. The potential was trained on r²SCAN, and has no notion of charge.", "Fixed settings of the search for hops, unless a run says otherwise: BFGS relaxes the defect's forms to 0.015 eV/Å or for 150 steps, whichever comes first. A band starts with 5 to 9 images between its ends, and has springs of 1 eV/Å² and the improved tangent. FIRE moves it to 0.3 eV/Å or for 25 steps, and then, with its top image climbing and looser limits for the others, to 0.04 eV/Å or for 80 steps. A band that passes a resting place is split there. A top image that hasn't settled is then moved on its own, by BFGS. A hop is given up if its ends relax to other places, if over 0.12 eV/Å is left on its top image, or if an atom jumps over 2.2 Å between images. In a larger cell BFGS relaxes each form and saddle to 0.01 eV/Å or for 110 steps, with a saddle kept from moving along its band. Any band still running 120 minutes into the search is stopped, and so is any relaxation at 180 minutes.", "Fixed settings of DFT's correction of a hop: it takes up to 10 quasi-Newton steps, which start from the potential's force constants and move no atom over 0.2 Å. They end once the next is predicted to change the energy by under 0.02 eV, or 0.06 after the last that is allowed, and that change is added. A saddle whose first forces reach 0.15 eV/Å (rms) is also tested by a step off it, if any step is left.", "The values leave out spin–orbit coupling.", "The remaining notes are on the crystal's structure and ground state.", "With spin–orbit coupling a gap in r²SCAN+rVV10 is usually too narrow, so it needn't be nearer the real one than the gap without."], "caution": "Some of these results are doubtful; see the notes after them.", "structure": {"cell": {"a": 3.752, "c": 6.207}, "sites": [["Hf", "1a", 0, 0, 0], ["Se", "2d", "1/3", "2/3", 0.2511]], "relaxed_in": "r²SCAN+rVV10", "starting_structure": "a calculated one from the Materials Project"}, "values": {"barrier_in_all_three_directions_eV": 2.41, "hops_calculated_in_DFT": [{"between": "two Se sites", "length_Å": 3.77, "saddle_above_the_lowest_form_eV": 2.41}], "neighbours_of_the_moving_ion": {"at_the_limiting_saddle": "2 Hf at 2.58 to 2.96 Å and 5 Se at 3.25 to 3.73 Å", "nearest_other_atom_there": "Hf at 3.82 Å", "nearest_Hf_there_had_they_not_moved": "3.11 to 3.66 Å", "nearest_Hf_when_it_is_on_its_lattice_site": "3 at 2.67 Å"}, "by_the_learned_potential_alone": {"barrier_in_all_three_directions_without_size_correction_eV": 2.77, "energies_along_the_limiting_hop_without_size_correction_eV": [0.0, 0.07, 0.09, 0.92, 2.77, 1.47, 0.63, 0.11, 0.0], "limiting_hop_bows_by_Å": 0.6}}, "ground_state": {"method": "r²SCAN+rVV10", "program": "dft", "energy_above_hull_meV_per_atom": 0, "magnetic_order": "none"}, "notes_on_the_results": {"notes": ["The supercell has 54 atoms and repeats every 11.3 Å, with the crystal's lattice held. The vacancy is made by removing Se²⁻, against a uniform background charge, so no polaron goes with it.", "The path also needs 1 other kind of hop, with a lower saddle, which this calculation left to the potential.", "The barrier isn't corrected for the strain between the defect and its periodic copies, which is often worth 0.1 eV. The potential's correction, from a cell of 324 atoms (19.5 Å), wasn't applied, since its energies, on structures that it relaxed and DFT didn't, shift there against each other by up to 0.21 eV, which for an anion's vacancy may come from a change of its charge in the potential, and not from strain.", "On the potential's vacancy and saddle, r²SCAN+rVV10 found forces of 0.11 eV/Å (rms). Relaxing them in r²SCAN+rVV10 moved atoms by up to 0.13 Å. That took 1 step for the vacancy and 1 step for the saddle.", "No barrier is given for the easiest path, since with the charge of Se as a simple ion, the saddle's supercell has no gap left, so either that isn't its charge or the supercell is too small.", "The saddle that limits the potential's easiest path in the larger cell lies there at 1.46 eV, against 1.63 eV in the supercell, so the cell's size may matter more than usual. To the potential this lattice is squeezed, with a mean pressure of 0.9 GPa, which can shift its own values.", "In the supercell the potential has 1.63 eV for the saddle that limits its own easiest path, and on the same structures, with no atom moved, a second potential, PET-OMat, has 1.60 eV.", "The search follows a limited number of forms and hops, and can miss a lower path. Of 5 candidate hops, 4 were followed to a saddle.", "The remaining notes are on the crystal's structure and ground state.", "At its size, the gap in r²SCAN+rVV10 is typically 20 to 40% too narrow, by our tests, and can be under half the real one."]}, "run_times": {"this_property": ["The learned potential PET-MAD, relaxations and nudged elastic bands for a vacancy's hops (53 atoms, at least 4 paths, minima and saddles relaxed again with 323 atoms): 3.8 min on 16 vCPUs (Intel Xeon).", "The learned potential PET-MAD, finite-difference Hessian to precondition DFT's steps, 2 runs (53 atoms): 36 to 37 s each on 4 vCPUs (AMD EPYC).", "r²SCAN+rVV10 single point, 4 runs (53 atoms, 9 k-points, charged cell): 19 to 41 s each on 16 vCPUs (AMD EPYC), summing to 1.9 min.", "Together these used 96 vCPU-minutes."]}}